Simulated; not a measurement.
{"formula": "YTa2Ru2", "space_group": "I4/mmm", "property": "plasma frequency and Fermi velocity", "method": {"name": "r²SCAN", "program": "The DFT code and BoltzTraP2 26.3.1", "known_error": "In our tests on 28 metals, its plasma frequencies missed the measured ones by 13% in the median and were mostly too high, most of all in the magnets Fe and FeSn, at 1.7 and 2.6 times the measured."}, "notes": ["BoltzTraP2 interpolated the bands from 444 irreducible k-points. The sums over the Fermi surface are at 300 K, without spin–orbit coupling. The plasma frequency is Drude's, unscreened. All electrons are taken to have one mean free path λ, which isn't calculated. Correlations that make electrons heavier are left out."], "values": {"plasma_frequency_eV": 3.43, "rms_fermi_velocity_1e5_m_per_s": 3.89, "resistivity_times_mean_free_path_1e-16_ohm_m2": 16.9, "lowest_plasma_frequency_eV": 3.39, "highest_plasma_frequency_eV": 3.44, "resistivity_times_mean_free_path_along_best_axis_1e-16_ohm_m2": 16.8, "resistivity_times_mean_free_path_along_worst_axis_1e-16_ohm_m2": 17.1}, "structure": {"cell": {"a": 4.336, "c": 10.641}, "sites": [["Y", "2a", 0, 0, 0], ["Ta", "4d", 0, 0.5, 0.25], ["Ru", "4e", 0, 0, 0.3803]], "relaxed_in": "r²SCAN", "starting_structure": "a calculated one from the Open Quantum Materials Database"}, "ground_state": {"method": "r²SCAN", "program": "dft", "energy_above_hull_meV_per_atom": 79, "magnetic_order": "none"}, "notes_on_the_results": {"notes": ["The plasma frequency is 3.44 eV in the ab plane and 3.39 along c, with a root mean square of 3.43. On their own k-mesh, these sums have 0.59 states per eV and atom at the Fermi level.", "The resistivity times λ is 16.8 × 10⁻¹⁶ Ω m² in the ab plane and 17.1 along c, with a harmonic mean of 16.9."]}, "run_times": {"this_property": ["r²SCAN single point with band energies, 4 runs (5 atoms, 512 k-points): from 15 s (bands at 89 k-points) to 31 s (bands at 320 k-points) on 4 vCPUs (Intel Xeon), summing to 96 s.", "r²SCAN single point with band energies (5 atoms, 512 k-points, bands at 444 k-points): 12 s on 16 vCPUs (Intel Xeon).", "BoltzTraP2, band interpolation and Boltzmann transport, 3 runs (5 atoms, 4 bands): from 4 s (444 irreducible k-points) to 7 s (180 irreducible k-points) on 4 vCPUs (AMD EPYC), summing to 16 s.", "Together these used 11 vCPU-minutes."]}}